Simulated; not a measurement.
{"molecule": "SiMe2(vinyl)", "what": "The cross section and rate for the ionisation of dimethyl(vinyl)silicon by electrons, with its polarisability, in the gas", "formula": "C4H9Si", "ligands": {"Me": "methyl", "vinyl": "vinyl"}, "about": "Each species is calculated as one molecule in vacuum, in its lowest form found. Molecules are chosen to fill series, and some have never been made.", "series": ["The ions of MMe2(vinyl), in the gas", "The ions of Si(vinyl)X2, in the gas", "The ions of SiMe2X, in the gas", "The ions of SiMeₙ(vinyl), in the gas", "The ions of SiMe₃₋ₙ(vinyl)ₙ, in the gas"], "method": {"structure": "The lowest form found of the neutral, a doublet, from starts that the learned potential OrbMol-v2 proposed. It was relaxed in ωB97X-D3(BJ), in PySCF.", "cross_section": "The binary-encounter-Bethe (BEB) model of Kim and Rudd (Phys. Rev. A 50, 3954), a formula with no fitted constant, on the binding and kinetic energies of Hartree–Fock orbitals from PySCF 2.15.1. Those are in def2-TZVP. The level with the largest share (97%) of the orbital that ωB97X-D3(BJ)'s ion lacks is moved to ωB97M-V's vertical ionisation energy, as is any that lies above that, and the others keep Hartree–Fock's energies, which are often too deep. The rates depend strongly on those levels, so they're rougher than the peak. It's the total over all the ions that a collision gives, but leaves out excitation followed by autoionisation. Orbitals of like energies are listed together. Atoms beyond Ne have that basis uncontracted, and SBKJC core potentials, after Huo and Kim (Chem. Phys. Lett. 319, 576). Ionisation from those cores is left out.", "on_G₀W₀'s_levels": "The same sum, on ωB97X-D3(BJ)'s orbitals in that basis, with their binding energies from PySCF's G₀W₀ (density-fitted, by analytic continuation), and with no level moved. Each estimates a band of the photoelectron spectrum, without spin–orbit coupling, though beyond about 20 eV a real band often breaks up into satellites. Levels that DFT puts deeper than 40 eV only keep DFT's energies, and are marked so. A level's make-up is Löwdin's, in the free atoms' orbitals. Each spin has levels of its own, which only roughly stand for the ion's multiplets.", "dipole_and_polarisability": "ωB97M-V without its VV10 term, in PySCF, with all electrons in x2c-TZVPPall and diffuse functions. The polarisability is the electronic part alone, from the dipole in small static fields."}, "checks_against_measurements": ["On 13 measured peak cross sections of main-group molecules (etchants, CO2 and halides of Si, Ga, Ge and Sn), BEB on Hartree–Fock's levels is off by a mean of 1.54 Å² (20.6%), and it misses the limits that were set beforehand (20% in values, 50% in their differences, and 85% of those with the right sign). Its mean signed error is -9.8%, and its largest is 3.71 Å². Its differences between related molecules are 38% off, and 10 of the 11 that are clearly not zero have the right sign. On those 13, BEB on G₀W₀'s levels is off by 22.7%, and misses the limits too. On 7 more (alcohols, oxides of nitrogen and C2H2), which are too few to judge, the two are off by 12.5% and 20.6%, or 16.1% and 19.5% with a rough value for SiMe4.", "The rates, and the cross sections away from the peak, aren't checked.", "On 240 measured photoelectron bands up to 20 eV, of 50 small closed-shell molecules with no metal (matched in order), G₀W₀ is off by a mean of 0.24 eV (1.6%) and at most 1.0 eV, which passes the limit of 3% that was set beforehand. On 58 measured first bands of closed shells, many with heavy atoms, G₀W₀ is off by a mean of 0.15 eV (1.3%) and at most 0.5 eV, which passes the limit of 3% that was set beforehand. Radicals' aren't checked.", "On 16 measured polarisabilities (of hydrides, halides, three metallocenes and OsO4), ωB97M-V is off by a mean of 0.31 Å³ (3.6%), which passes the limit of 6% that was set beforehand, as do its trends. It had no case like this one, so this counts as unchecked."], "vertical_ionisation_energy_eV": {"ωB97M-V": 6.91, "PBE0-D3(BJ)": 7.09, "r²SCAN-D4": 7.14, "B2GP-PLYP-D3(BJ)": 6.99, "CCSD(T)": 7.09}, "Hartree–Fock_orbitals_[binding_eV,kinetic_eV,electrons]": [[8.0, 18.9, 1, "moved to the ionisation energy"], [10.5, 26.0, 1], [10.9, 25.7, 1], [11.8, 28.9, 3], [12.0, 28.1, 1], [14.6, 26.9, 5], [14.9, 24.9, 2], [15.5, 24.4, 3], [16.2, 29.5, 1], [16.6, 27.6, 1], [17.5, 22.8, 1], [17.8, 21.9, 1], [21.2, 32.1, 2], [25.1, 33.0, 2], [25.9, 30.5, 2], [28.0, 39.0, 2], [305.2, 435.9, 8]], "BEB_cross_section_Å²": {"8 eV": 0.242, "10 eV": 0.669, "12 eV": 1.21, "15 eV": 2.58, "20 eV": 5.78, "30 eV": 10.3, "50 eV": 13.7, "70 eV": 14.3, "100 eV": 13.6, "200 eV": 10.5, "500 eV": 6.02, "1000 eV": 3.62}, "its_peak": {"eV": 68, "Å²": 14.3}, "BEB_rate_coefficient_for_Maxwellian_electrons_m³_per_s": {"kT = 2 eV": {"value": 8.4e-16, "with_the_methods'_highest_and_lowest_ionisation_energies": [7.4e-16, 8.4e-16]}, "kT = 3 eV": {"value": 4.5e-15, "with_the_methods'_highest_and_lowest_ionisation_energies": [4.2e-15, 4.5e-15]}, "kT = 5 eV": {"value": 2.3e-14, "with_the_methods'_highest_and_lowest_ionisation_energies": [2.2e-14, 2.3e-14]}, "kT = 10 eV": {"value": 1.1e-13, "with_the_methods'_highest_and_lowest_ionisation_energies": [1.1e-13, 1.1e-13]}}, "on_G₀W₀'s_levels": {"G₀W₀_levels_[binding_eV,kinetic_eV,electrons,make-up]": [[7.3, 19.5, 1, "60% Si 3p"], [10.2, 27.5, 1, "93% C 2p"], [10.5, 27.7, 1, "85% C 2p"], [11.1, 29.2, 3, "65% C 2p"], [11.3, 28.6, 1, "69% C 2p"], [13.6, 29.5, 2, "59% C 2p, 34% H 1s"], [13.9, 26.6, 4, "59% C 2p, 38% H 1s"], [14.5, 24.5, 3, "59% C 2p, 32% H 1s"], [14.6, 26.0, 1, "62% C 2p, 29% H 1s"], [15.1, 27.8, 2, "65% C 2p, 20% H 1s"], [16.2, 22.6, 2, "64% C 2p"], [19.0, 32.8, 2, "33% C 2s, 30% C 2p"], [22.2, 33.9, 2, "52% C 2s, 37% H 1s"], [22.7, 31.4, 2, "50% C 2s, 34% H 1s"], [24.1, 39.0, 2, "64% C 2s"], [279.3, 435.5, 8, "99% C 1s", "DFT's"]], "BEB_cross_section_Å²": {"8 eV": 0.127, "10 eV": 0.503, "12 eV": 1.22, "15 eV": 2.9, "20 eV": 6.58, "30 eV": 11.6, "50 eV": 15.2, "70 eV": 15.6, "100 eV": 14.9, "200 eV": 11.4, "500 eV": 6.49, "1000 eV": 3.89}, "its_peak": {"eV": 66, "Å²": 15.7}, "BEB_rate_coefficient_for_Maxwellian_electrons_m³_per_s": {"kT = 2 eV": 7.4e-16, "kT = 3 eV": 4.6e-15, "kT = 5 eV": 2.5e-14, "kT = 10 eV": 1.2e-13}, "agreement": "Its first level, at 7.32 eV, is 6% above ωB97M-V's vertical ionisation energy. Its peak is 10% above that on Hartree–Fock's levels, and its rate at kT = 3 eV is 1% above theirs."}, "in_ωB97M-V": {"dipole_moment_D": 0.62, "mean_polarisability_Å³": 12.9}, "atoms_in_ωB97X-D3(BJ)_Å": "Si 0.000 0.000 0.000; C 1.453 -0.138 -1.181; H 1.104 -0.171 -2.224; H 2.121 0.733 -1.071; H 2.044 -1.048 -0.995; C -1.093 1.469 -0.420; H -0.507 2.404 -0.389; H -1.921 1.564 0.299; H -1.526 1.371 -1.427; C 1.804 -0.270 2.170; C 0.571 0.074 1.761; H 2.579 -0.584 1.460; H 2.098 -0.250 3.226; H -0.158 0.372 2.528", "run_times": ["ωB97X-D3(BJ) relaxations of a neutral species, with its vibrations, and its single points in four functionals and with spin–orbit coupling, and its ions at that structure, its Hartree–Fock orbitals and its dipole in small fields, in PySCF (14 atoms): 1,041 s on 4 vCPUs (AMD EPYC).", "ωB97X-D3(BJ) single points of a neutral and its cation, with the neutral's Hartree–Fock orbitals and G0W0 levels, in PySCF (14 atoms): 81 s on 4 vCPUs (Intel Xeon)."]}